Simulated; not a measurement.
{"material": "amorphous Zn₅₅Si₁₉In₁₇W₉ oxide", "family": "amorphous oxide semiconductors", "design": {"base": "Zn", "second": "In", "second_percent": 17, "third": "W", "third_percent": 9, "fourth": "Si", "fourth_percent": 19}, "nominal_atomic_percent": {"In": 6.92, "O": 59.27, "Si": 7.74, "W": 3.67, "Zn": 22.4}, "method": "One cell of this glass, which learned potentials quenched from the melt and DFT then relaxed. One cell's values scatter about the glass's. Springs kept the hot anions from pairing. So fast a quench leaves more disorder than a real glass has, and the composition may really crystallise or unmix. VASP then calculated the cells in r²SCAN+rVV10 at one k-point, without spin. A cell counts as relaxed if no force is over 0.15 eV/Å. A learned potential proposes how the ions follow a strain or a field, and directions in which it slides are pinned. That can leave one cell's modulus a fifth too high. The moduli are Voigt's averages, an upper bound. Neighbours are counted within 1.32 times the cation's usual distance to its three nearest anions, and their means are over the cations. The mean bond length averages each kind of bond's median. The formation energy is from the elements' crystals and molecules, whose runs had their own cutoff and k-meshes, with no correction. The electrons' responses are plain r²SCAN's. ε∞ is from our DFT code, by perturbation theory on a 3×3×3 mesh, with the cells as VASP had relaxed them. The ions' part of κ is VASP's, with Born charges from a finite field at one k-point. The spectrum is VASP's, of independent electrons on a 3×3×3 mesh, with the empty bands raised by HSE06's shift. Tauc's line is fitted where α is 30,000 to 200,000 per cm, and no gap is given where it ends well below the cells' lowest transitions. The index is at 633 nm, from our DFT code's ε∞, with that spectrum's dispersion.", "check_against_measurements": {"summary": "Against measurements on dense films and bulk glasses of oxides and oxynitrides, this method's mean error, and its root-mean-square error in a change, were: density 1% low and 5% (45 cases); Young's modulus 18% low and 21% (29 cases); index 1% high and 3% (34 cases); dielectric constant κ 3% low and 37% (76 cases); Tauc gap 13% low and 23% (31 cases, and 1 with no value). Over amorphous materials of all sorts, they were 1% high and 2% for 50 bond lengths, and 1% high and 13% for 53 coordination numbers. No formation energy or thermal conductivity was compared. Those cases had ε∞ from VASP's finite field at one k-point, so the index and κ with our DFT code's ε∞ haven't been compared with measurements.", "properties": {"density": {"bar": "met", "least_change_taken_as_resolved": "12%"}, "Young's modulus": {"bar": "missed, with an error in a change of 21% (23% among films), against a bar of 11% and 64% for predicting no change", "least_change_taken_as_resolved": "26%"}, "refractive index": {"bar": "missed, with an error in a change of 4.1% among films, against a bar of 3.5% and 19% for predicting no change", "least_change_taken_as_resolved": "7%"}, "dielectric constant κ": {"bar": "missed, with an error in a change of 37% (45% among films), against a bar of 15% and 90% for predicting no change", "least_change_taken_as_resolved": "57%"}, "mean bond length": {"bar": "missed, with an error in a change of 2.7% among films, against a bar of 2% and 22% for predicting no change", "least_change_taken_as_resolved": "4%"}, "mean coordination number": {"bar": "missed, with an error in a change of 13% (15% among films), against a bar of 10% and 69% for predicting no change", "least_change_taken_as_resolved": "17%"}}}, "atoms_in_the_cell": {"In": 8, "O": 60, "Si": 8, "W": 3, "Zn": 23}, "density_g_per_cm3": 5.47, "youngs_modulus_gpa": 77.259, "mean_coordination": 4.667, "mean_bond_length_angstrom": 1.956, "formation_energy_ev_per_atom": -2.037, "static_dielectric_constant": 15.014, "refractive_index": 1.947, "tauc_gap_ev": 3.327, "bulk_modulus_gpa": 86.357, "shear_modulus_gpa": 28.596, "electronic_dielectric_constant": 3.66, "hse06_gap_between_levels_at_gamma_ev": 3.352, "failures": [], "structure_from_the_learned_potential": {"cubic_cell_side_angstrom": 10.86, "positions_angstrom": {"In": [[0.355, 8.173, 4.591], [6.38, 1.076, 10.14], [6.372, 1.691, 3.572], [2.138, 2.276, 5.364], [4.865, 6.284, 7.63], [1.54, 3.293, 1.974], [2.874, 8.743, 7.681], [1.975, 6.378, 10.074]], "O": [[7.048, 7.658, 2.672], [2.239, 0.177, 5.009], [8.264, 0.98, 0.165], [6.461, 8.301, 0.083], [3.209, 4.748, 9.687], [1.99, 10.725, 7.687], [2.571, 10.819, 1.564], [5.541, 1.15, 5.47], [0.403, 0.13, 10.34], [3.485, 9.899, 9.508], [9.014, 9.486, 0.693], [8.429, 4.453, 0.61], [2.208, 1.975, 9.488], [5.793, 4.493, 7.401], [3.391, 2.496, 6.969], [0.393, 6.232, 5.521], [5.763, 5.031, 0.833], [0.161, 5.397, 10.627], [1.522, 8.102, 0.346], [0.905, 6.697, 8.186], [9.877, 0.611, 2.314], [6.75, 2.799, 1.917], [7.545, 10.171, 8.992], [5.004, 5.686, 3.572], [2.947, 6.356, 6.567], [6.537, 3.186, 10.139], [9.106, 8.362, 4.247], [10.562, 4.134, 2.864], [0.417, 1.688, 6.455], [10.325, 2.118, 9.062], [10.498, 10.378, 4.962], [2.644, 4.235, 4.507], [3.76, 7.344, 9.087], [8.393, 1.538, 4.548], [4.682, 9.214, 6.771], [10.018, 10.416, 7.725], [6.701, 7.439, 8.409], [2.744, 5.122, 1.864], [3.432, 2.509, 1.22], [7.374, 10.692, 2.561], [5.901, 7.066, 5.836], [1.207, 8.839, 6.352], [1.2, 4.311, 7.125], [8.327, 5.843, 4.06], [1.103, 2.027, 3.532], [2.46, 7.173, 3.805], [4.398, 8.189, 1.558], [5.037, 0.342, 0.624], [9.188, 7.669, 9.641], [7.126, 9.611, 5.909], [4.454, 0.974, 3.09], [0.878, 9.056, 2.792], [7.682, 2.182, 7.127], [5.108, 9.172, 4.229], [9.684, 7.027, 2.154], [5.411, 1.146, 8.338], [9.406, 3.649, 5.727], [6.802, 3.534, 4.96], [0.376, 2.655, 0.448], [9.131, 4.507, 8.524]], "Si": [[6.939, 3.863, 0.75], [5.761, 8.698, 5.656], [0.731, 1.69, 10.042], [8.489, 7.247, 3.249], [3.877, 0.95, 1.577], [8.644, 0.015, 1.466], [1.392, 5.912, 6.81], [8.072, 2.743, 5.652]], "W": [[0.491, 10.7, 6.6], [3.23, 5.601, 3.553], [7.58, 8.429, 9.556]], "Zn": [[9.427, 0.184, 9.501], [5.699, 6.692, 1.721], [2.574, 3.568, 8.345], [9.774, 3.684, 10.258], [6.608, 5.48, 4.923], [1.97, 9.981, 10.658], [4.105, 10.779, 4.842], [10.048, 5.024, 4.546], [2.616, 8.568, 2.109], [8.526, 10.228, 4.612], [10.057, 6.108, 8.989], [5.929, 9.327, 2.459], [10.593, 8.501, 1.19], [6.554, 0.278, 6.998], [9.988, 5.32, 1.43], [7.322, 3.889, 8.391], [3.51, 0.824, 8.482], [4.182, 4.028, 0.252], [10.353, 3.273, 7.417], [9.935, 2.247, 3.327], [5.289, 2.718, 6.696], [1.091, 0.081, 3.241], [4.5, 8.637, 10.496]]}}, "structure_relaxed_by_dft": {"cubic_cell_side_angstrom": 10.808, "positions_angstrom": {"In": [[0.362, 8.124, 4.545], [6.311, 1.093, 10.148], [6.325, 1.681, 3.553], [2.142, 2.272, 5.29], [4.85, 6.226, 7.669], [1.528, 3.313, 1.924], [2.848, 8.689, 7.649], [2.013, 6.321, 10.048]], "O": [[7.008, 7.676, 2.709], [2.199, 0.164, 4.99], [8.227, 1.02, 0.149], [6.418, 8.254, 0.151], [3.302, 4.743, 9.566], [1.953, 10.67, 7.658], [2.527, 10.773, 1.559], [5.547, 1.11, 5.461], [0.367, 0.084, 10.263], [3.485, 9.876, 9.463], [8.889, 9.435, 0.656], [8.4, 4.431, 0.626], [2.185, 1.963, 9.443], [5.827, 4.492, 7.264], [3.385, 2.457, 6.906], [0.406, 6.195, 5.494], [5.751, 5.054, 0.804], [0.222, 5.309, 10.586], [1.491, 8.045, 0.314], [0.934, 6.684, 8.16], [9.843, 0.592, 2.272], [6.631, 2.778, 1.863], [7.491, 10.104, 8.964], [5.013, 5.666, 3.557], [2.964, 6.327, 6.545], [6.508, 3.2, 10.063], [9.059, 8.297, 4.298], [10.525, 4.126, 2.843], [0.42, 1.704, 6.392], [10.264, 2.088, 8.998], [10.466, 10.331, 4.88], [2.649, 4.225, 4.456], [3.755, 7.327, 9.072], [8.386, 1.511, 4.509], [4.651, 9.219, 6.758], [9.929, 10.364, 7.618], [6.725, 7.359, 8.46], [2.759, 5.142, 1.799], [3.403, 2.503, 1.174], [7.324, 10.676, 2.544], [5.843, 7.033, 5.864], [1.211, 8.793, 6.3], [1.21, 4.294, 7.105], [8.253, 5.789, 4.05], [1.118, 2.025, 3.472], [2.451, 7.163, 3.789], [4.344, 8.139, 1.572], [5.026, 0.293, 0.717], [9.2, 7.61, 9.695], [7.104, 9.542, 5.9], [4.355, 1.056, 3.132], [0.824, 9.0, 2.735], [7.677, 2.154, 7.101], [5.069, 9.136, 4.216], [9.621, 7.009, 2.165], [5.391, 1.168, 8.328], [9.363, 3.642, 5.697], [6.777, 3.476, 4.902], [0.334, 2.584, 0.465], [9.1, 4.495, 8.487]], "Si": [[6.899, 3.868, 0.732], [5.722, 8.658, 5.644], [0.709, 1.648, 9.991], [8.432, 7.211, 3.276], [3.828, 0.958, 1.602], [8.584, 0.034, 1.439], [1.406, 5.891, 6.781], [8.051, 2.706, 5.616]], "W": [[0.491, 10.661, 6.523], [3.239, 5.599, 3.509], [7.587, 8.383, 9.604]], "Zn": [[9.347, 0.197, 9.385], [5.713, 6.689, 1.726], [2.586, 3.529, 8.296], [9.71, 3.632, 10.215], [6.569, 5.429, 5.003], [1.953, 9.916, 10.592], [4.068, 10.723, 4.87], [9.998, 5.011, 4.522], [2.564, 8.522, 2.088], [8.48, 10.182, 4.602], [10.041, 6.076, 8.95], [5.858, 9.323, 2.43], [10.501, 8.451, 1.122], [6.523, 0.234, 7.023], [9.953, 5.323, 1.413], [7.308, 3.852, 8.327], [3.493, 0.82, 8.409], [4.173, 4.028, 0.259], [10.317, 3.262, 7.377], [9.903, 2.238, 3.292], [5.285, 2.684, 6.66], [1.043, 0.081, 3.172], [4.488, 8.623, 10.469]]}}, "run_times": ["r²SCAN response to a field in our DFT code, 4 runs (96 to 102 atoms): 29 to 36 s each on one H100."]}